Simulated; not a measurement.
{"material": "amorphous In₄₃Ga₄₀Zn₁₇ oxide", "family": "amorphous oxide semiconductors", "design": {"base": "In", "second": "Ga", "second_percent": 40, "third": "Zn", "third_percent": 17, "fourth": null, "fourth_percent": 0}, "nominal_atomic_percent": {"Ga": 16.56, "In": 17.81, "O": 58.59, "Zn": 7.04}, "method": "One cell of this glass, which learned potentials quenched from the melt and DFT then relaxed. One cell's values scatter about the glass's. Springs kept the hot anions from pairing. So fast a quench leaves more disorder than a real glass has, and the composition may really crystallise or unmix. VASP then calculated the cells in r²SCAN+rVV10 at one k-point, without spin. A cell counts as relaxed if no force is over 0.15 eV/Å. A learned potential proposes how the ions follow a strain or a field, and directions in which it slides are pinned. That can leave one cell's modulus a fifth too high. The moduli are Voigt's averages, an upper bound. Neighbours are counted within 1.32 times the cation's usual distance to its three nearest anions, and their means are over the cations. The mean bond length averages each kind of bond's median. The formation energy is from the elements' crystals and molecules, whose runs had their own cutoff and k-meshes, with no correction. The electrons' responses are plain r²SCAN's. ε∞ is from our DFT code, by perturbation theory on a 3×3×3 mesh, with the cells as VASP had relaxed them. The ions' part of κ is VASP's, with Born charges from a finite field at one k-point. The spectrum is VASP's, of independent electrons on a 3×3×3 mesh, with the empty bands raised by HSE06's shift. Tauc's line is fitted where α is 30,000 to 200,000 per cm, and no gap is given where it ends well below the cells' lowest transitions. The index is at 633 nm, from our DFT code's ε∞, with that spectrum's dispersion.", "check_against_measurements": {"summary": "Against measurements on dense films and bulk glasses of oxides and oxynitrides, this method's mean error, and its root-mean-square error in a change, were: density 1% low and 5% (45 cases); Young's modulus 18% low and 21% (29 cases); index 1% high and 3% (34 cases); dielectric constant κ 3% low and 37% (76 cases); Tauc gap 13% low and 23% (31 cases, and 1 with no value). Over amorphous materials of all sorts, they were 1% high and 2% for 50 bond lengths, and 1% high and 13% for 53 coordination numbers. No formation energy or thermal conductivity was compared. Those cases had ε∞ from VASP's finite field at one k-point, so the index and κ with our DFT code's ε∞ haven't been compared with measurements.", "properties": {"density": {"bar": "met", "least_change_taken_as_resolved": "12%"}, "Young's modulus": {"bar": "missed, with an error in a change of 21% (23% among films), against a bar of 11% and 64% for predicting no change", "least_change_taken_as_resolved": "26%"}, "refractive index": {"bar": "missed, with an error in a change of 4.1% among films, against a bar of 3.5% and 19% for predicting no change", "least_change_taken_as_resolved": "7%"}, "dielectric constant κ": {"bar": "missed, with an error in a change of 37% (45% among films), against a bar of 15% and 90% for predicting no change", "least_change_taken_as_resolved": "57%"}, "mean bond length": {"bar": "missed, with an error in a change of 2.7% among films, against a bar of 2% and 22% for predicting no change", "least_change_taken_as_resolved": "4%"}, "mean coordination number": {"bar": "missed, with an error in a change of 13% (15% among films), against a bar of 10% and 69% for predicting no change", "least_change_taken_as_resolved": "17%"}}}, "atoms_in_the_cell": {"Ga": 16, "In": 18, "O": 58, "Zn": 7}, "density_g_per_cm3": 6.07, "youngs_modulus_gpa": 103.011, "mean_coordination": 4.854, "mean_bond_length_angstrom": 2.023, "formation_energy_ev_per_atom": -1.852, "static_dielectric_constant": 13.911, "refractive_index": 2.072, "bulk_modulus_gpa": 106.499, "shear_modulus_gpa": 38.472, "electronic_dielectric_constant": 4.087, "hse06_gap_between_levels_at_gamma_ev": 2.622, "failures": [], "structure_from_the_learned_potential": {"cubic_cell_side_angstrom": 10.793, "positions_angstrom": {"Ga": [[9.486, 4.858, 5.491], [3.482, 2.275, 10.139], [7.589, 9.49, 1.756], [10.623, 9.874, 7.02], [10.129, 9.054, 10.199], [4.033, 8.435, 10.713], [0.221, 5.83, 0.088], [3.864, 4.159, 3.199], [5.643, 10.631, 9.964], [5.692, 1.061, 6.999], [3.553, 5.39, 0.34], [2.566, 1.25, 7.004], [4.237, 0.316, 4.395], [1.464, 3.207, 1.51], [3.714, 9.097, 6.645], [6.809, 3.489, 4.643]], "In": [[6.086, 1.727, 1.673], [0.982, 3.846, 8.024], [3.001, 10.641, 1.472], [9.015, 3.755, 10.156], [1.609, 9.673, 4.587], [10.505, 0.535, 1.809], [8.944, 3.598, 2.407], [3.852, 4.182, 6.27], [10.788, 8.098, 2.433], [5.73, 3.802, 9.006], [3.823, 7.364, 3.423], [7.385, 6.693, 3.199], [6.551, 6.596, 6.703], [8.298, 0.642, 4.717], [8.851, 2.136, 7.503], [7.106, 7.247, 10.164], [1.606, 6.595, 5.694], [0.754, 2.621, 4.666]], "O": [[9.346, 7.113, 3.581], [10.201, 1.206, 3.884], [3.712, 10.273, 10.344], [5.818, 7.263, 4.416], [2.08, 2.959, 6.273], [10.221, 4.199, 3.94], [10.31, 2.507, 9.056], [0.204, 7.636, 0.395], [7.093, 7.742, 1.458], [3.712, 8.606, 1.722], [4.749, 2.567, 7.424], [8.975, 0.119, 6.894], [2.165, 3.308, 3.199], [1.265, 10.09, 2.523], [3.264, 6.895, 10.08], [10.225, 3.443, 6.481], [4.958, 3.495, 4.594], [3.864, 9.228, 4.67], [0.922, 0.456, 7.39], [3.239, 5.603, 4.7], [2.514, 0.769, 4.992], [7.471, 2.161, 3.38], [5.185, 5.236, 7.516], [0.246, 10.593, 10.623], [1.958, 8.55, 6.473], [9.438, 9.557, 1.617], [10.307, 6.391, 6.174], [5.232, 1.757, 10.233], [4.767, 7.784, 7.222], [2.325, 1.777, 0.706], [7.883, 6.492, 8.372], [7.564, 9.806, 3.603], [1.571, 7.623, 3.763], [5.628, 8.678, 9.867], [6.56, 0.168, 8.355], [10.631, 5.313, 9.138], [5.813, 0.198, 5.343], [4.754, 3.34, 1.741], [7.15, 4.698, 2.972], [1.683, 4.86, 0.699], [8.334, 8.984, 9.84], [10.444, 9.44, 5.233], [10.466, 8.605, 8.343], [5.969, 5.483, 10.465], [4.494, 0.653, 2.663], [6.686, 10.74, 0.788], [7.638, 8.417, 6.31], [7.65, 5.035, 5.518], [4.041, 5.729, 2.097], [3.758, 4.092, 9.852], [7.63, 3.034, 0.796], [9.469, 5.146, 0.858], [7.694, 3.409, 8.641], [3.932, 0.019, 7.262], [2.269, 2.138, 8.747], [10.524, 2.568, 1.36], [2.294, 5.436, 7.363], [7.344, 2.172, 6.007]], "Zn": [[9.236, 7.967, 5.292], [3.769, 6.46, 8.27], [9.763, 6.774, 8.091], [7.844, 9.528, 7.992], [6.307, 9.094, 4.928], [0.771, 0.999, 9.321], [6.24, 4.52, 1.258]]}}, "structure_relaxed_by_dft": {"cubic_cell_side_angstrom": 10.771, "positions_angstrom": {"Ga": [[9.464, 4.838, 5.488], [3.465, 2.273, 10.147], [7.572, 9.468, 1.743], [10.646, 9.835, 6.995], [10.132, 9.029, 10.188], [4.03, 8.431, 10.673], [0.222, 5.822, 0.103], [3.848, 4.152, 3.196], [5.64, 10.626, 9.922], [5.715, 1.079, 6.972], [3.553, 5.399, 0.332], [2.605, 1.278, 7.012], [4.245, 0.341, 4.375], [1.449, 3.208, 1.525], [3.707, 9.08, 6.636], [6.791, 3.469, 4.633]], "In": [[6.084, 1.738, 1.656], [0.979, 3.835, 8.014], [2.994, 10.616, 1.469], [8.973, 3.787, 10.113], [1.614, 9.673, 4.573], [10.491, 0.543, 1.799], [8.911, 3.606, 2.391], [3.841, 4.185, 6.249], [10.761, 8.088, 2.451], [5.701, 3.778, 8.995], [3.821, 7.354, 3.417], [7.364, 6.681, 3.195], [6.535, 6.569, 6.696], [8.293, 0.612, 4.705], [8.831, 2.099, 7.504], [7.094, 7.223, 10.141], [1.596, 6.587, 5.678], [0.748, 2.601, 4.676]], "O": [[9.329, 7.079, 3.578], [10.192, 1.184, 3.881], [3.708, 10.278, 10.309], [5.798, 7.228, 4.425], [2.074, 2.975, 6.266], [10.193, 4.177, 3.931], [10.267, 2.496, 9.055], [0.222, 7.626, 0.413], [7.072, 7.713, 1.446], [3.721, 8.596, 1.715], [4.692, 2.544, 7.392], [8.977, 0.095, 6.87], [2.146, 3.307, 3.216], [1.262, 10.072, 2.522], [3.225, 6.903, 10.052], [10.199, 3.418, 6.477], [4.936, 3.444, 4.583], [3.859, 9.219, 4.656], [0.933, 0.478, 7.351], [3.242, 5.588, 4.68], [2.521, 0.791, 4.978], [7.474, 2.14, 3.371], [5.176, 5.21, 7.504], [0.282, 10.566, 10.612], [1.936, 8.549, 6.461], [9.425, 9.54, 1.613], [10.288, 6.373, 6.169], [5.229, 1.774, 10.193], [4.755, 7.751, 7.195], [2.309, 1.765, 0.735], [7.875, 6.448, 8.363], [7.548, 9.752, 3.598], [1.579, 7.603, 3.756], [5.63, 8.669, 9.817], [6.595, 0.2, 8.335], [10.606, 5.288, 9.13], [5.824, 0.189, 5.323], [4.716, 3.321, 1.724], [7.109, 4.683, 2.976], [1.685, 4.863, 0.722], [8.333, 8.95, 9.82], [10.421, 9.41, 5.197], [10.49, 8.574, 8.336], [5.919, 5.484, 10.432], [4.51, 0.643, 2.635], [6.694, 10.733, 0.767], [7.612, 8.39, 6.307], [7.623, 5.018, 5.517], [4.069, 5.73, 2.09], [3.721, 4.092, 9.82], [7.594, 3.054, 0.778], [9.422, 5.166, 0.862], [7.661, 3.398, 8.603], [3.953, 0.014, 7.262], [2.25, 2.141, 8.75], [10.483, 2.575, 1.355], [2.274, 5.439, 7.343], [7.322, 2.156, 6.007]], "Zn": [[9.204, 7.945, 5.289], [3.749, 6.441, 8.255], [9.751, 6.762, 8.079], [7.848, 9.508, 7.978], [6.274, 9.065, 4.926], [0.757, 0.991, 9.292], [6.188, 4.544, 1.265]]}}, "run_times": ["r²SCAN response to a field in our DFT code, 4 runs (99 atoms): 26 to 33 s each on one H100."]}